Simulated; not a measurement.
{"property": "nucleation of a metal on a surface: a small cluster, flat against heaped", "metal": "Mn", "atoms": 2, "substrate": "monolayer 1T-PtSe₂", "series": ["Mn clusters on monolayer 1T-PtSe₂, by the number of atoms", "Clusters of 2 atoms on monolayer 1T-PtSe₂, by the metal", "Clusters of 2 Mn atoms, by the substrate"], "slab": "It's one free-standing layer. Its cell has 48 atoms.", "method": "Plane-wave PAW DFT, with a dipole correction, a 2×2 k-mesh and 0.03 eV of Gaussian smearing, from which the energies are extrapolated to none. r²SCAN+rVV10 (cutoff 570 eV) chose the structures. PBEsol (420 eV) and rev-vdW-DF2 (420 eV) relaxed those again wherever they give a value, with no wider search. Each of these has its own lattice constant. HSE06+D3(BJ) (420 eV) gives single points on r²SCAN+rVV10's structures. In the DFT code each final energy had a search for lower electronic states with collinear spins, which doesn't try every magnetic order. There is no spin–orbit, zero-point or thermal term, and no vibrations were calculated. The free atom is in each method's lowest state, which needn't be the real atom's.", "search": "The learned potentials PET-MAD-S v1.6.0 and PET-OMat-S v1.0.0 (with D3) and a third one relaxed 350 random, grown and altered starts, and any that split or came within 4.3 Å of its periodic image was dropped. r²SCAN+rVV10 at 450 eV on a 1×1 k-mesh shifted off Γ began to relax 17 of their low structures, and went on with 7, of which 3 had the full settings. A potential also chose some of the relaxations' steps, but every structure here ends on DFT's own forces (at most 0.06 eV/Å, or 0.08 in the other relaxed methods). In PBEsol the lone adatom is a lower one, at another site or spin than the one that is printed, from a separate search for its diffusion in the same cell. The clusters had no such search, so that is left out of the agreement on the binding's sign.", "definitions": "A cluster is heaped if an atom sits on top of others, or stands over 1.2 Å above one and clearly further from the slab, so an upright one counts. Any other is called flat, and can be tilted, puckered or even three-dimensional. Either may be a saddle. One under which a bond of the slab has parted counts apart, as reacted. Reactions, alloying and defects weren't searched for. But for their difference, the energies are of the lower of flat and heaped, and a positive binding is a gain.", "known_errors": "This method missed our own marks against measurements. In r²SCAN+rVV10, dimers' binding on metals had a median error of 47% (0.09 eV; always guessing the measured median gives 34%), too strong in 6 of 14, with the right sign in 10 of 11 changes over 0.1 eV. Lone atoms' binding, nearly all on metals, had a median error of 26% (0.53 eV; always guessing the measured median gives 15%), too strong in 21 of 26, with the right sign in 48 of 62 changes over 0.1 eV. Whether the flat cluster of six is the lower gave the observed wetting in 50 of 59 pairs, and wrongly said 'wets' in 9 and 'does not wet' in 0, while guessing that metals alone are wetted gets 50. No nitride, silica or passivated face was among these. A search of twice the effort from another seed, on 25 random pairs of this sort, ended over 0.1 eV lower for 8 of 129 structures and as much higher for 1 (by at most 1.2 eV, or 11% of that one's binding against free atoms). It found 6 forms that the first hadn't, and missed 3. With a denser mesh (and a metal one layer thicker) or a wider sheet, the binding per atom of 12 clusters of four against free atoms moved by at most 0.09 eV (2%). Heaped less flat moved by at most 0.11 eV (10% of its mean size), but for one case whose new search missed the lowest heap, by 2.0 eV.", "doubts": ["Some of these results are doubtful; see the notes after them."], "note": "Its flat form's atoms differ in height by 1.4 Å, so that form isn't a level layer.", "energies_eV": {"heaped less flat, for the whole cluster (positive if flat is lower)": {"r²SCAN+rVV10": 1.76, "HSE06+D3(BJ)": 1.19}, "binding per atom, against lone adatoms": {"r²SCAN+rVV10": 0.47, "HSE06+D3(BJ)": 0.38}, "binding of the last atom, against a lone adatom": {"r²SCAN+rVV10": 0.95, "HSE06+D3(BJ)": 0.75}, "binding per atom, against free atoms": {"r²SCAN+rVV10": 2.17, "HSE06+D3(BJ)": 1.7}}, "agreement_on_the_sign": {"heaped less flat, for the whole cluster (positive if flat is lower)": "all 2 methods agree", "binding per atom, against lone adatoms": "all 2 methods agree"}, "changes_of_form": ["In PBEsol the flat cluster reacted with the surface.", "In rev-vdW-DF2 the flat cluster reacted with the surface.", "In PBEsol the heaped cluster reacted with the surface.", "In rev-vdW-DF2 the heaped cluster reacted with the surface.", "Of the heaped structures that r²SCAN+rVV10 followed, 3 reacted with the surface and 1 became flat. So the one that is given may be barely stable, or a saddle.", "The methods' values for the heaped cluster are of unlike magnetic states, whose atoms' moments sum to 9.6 μB in r²SCAN+rVV10, 0.7 μB in PBEsol, 0.6 μB in rev-vdW-DF2 and 0.3 μB in HSE06+D3(BJ)."], "reacted_over_the_lowest_intact_in_r²SCAN+rVV10_eV": -2.07, "structures_in_r²SCAN+rVV10": {"surface_cell_ang": [[14.74, 0.0], [7.37, 12.76]], "flat": {"shape": "a line", "raised_atoms": 0, "distances_between_neighbours_ang": [2.98], "each_atom's_nearest_in_the_slab_ang": ["Se 2.44, Se 2.44, Se 2.46, Pt 2.74", "Se 2.44, Se 2.44, Se 2.45, Pt 2.64, Se 2.65, Pt 2.69"], "heights_over_the_clean_slab's_highest_atom_but_H_ang": [1.63, 0.19], "largest_move_of_a_slab_atom_but_H_ang": 0.8, "bader_charge_e": 1.99, "atoms'_Hirshfeld_moments_muB": [4.5, -3.9], "moment_of_the_cell_muB": 1.5, "work_function_eV": 4.43, "binding_within_the_cluster_lifted_off_and_frozen_eV": 0.36, "binding_of_that_frozen_cluster_to_the_slab_eV": 3.99, "distance_to_its_periodic_image_ang": 12.6, "atoms_from_its_middle_ang": ["Mn 1.13 0.65 0.72", "Mn -1.13 -0.65 -0.72"], "nearest_slab_atoms_ang": ["Se 1.07 -1.60 -0.22", "Se -0.85 1.72 -0.22", "Se -3.25 -1.87 -0.96", "Se 2.87 1.66 -0.69", "Pt 0.86 0.50 -2.00", "Se -1.10 -0.63 -3.37", "Pt -1.31 -2.84 -2.27", "Pt -3.11 0.28 -2.27"]}, "heaped": {"shape": "a line", "raised_atoms": 1, "distances_between_neighbours_ang": [2.79], "each_atom's_nearest_in_the_slab_ang": ["Se 4.09", "Se 2.48, Se 2.49, Se 2.49"], "heights_over_the_clean_slab's_highest_atom_but_H_ang": [4.03, 1.38], "largest_move_of_a_slab_atom_but_H_ang": 0.16, "bader_charge_e": 0.98, "atoms'_Hirshfeld_moments_muB": [5.4, 4.3], "moment_of_the_cell_muB": 10.0, "highest_filled_and_lowest_empty_level_on_the_mesh_from_the_vacuum_eV": [-3.83, -3.71], "binding_within_the_cluster_lifted_off_and_frozen_eV": 0.52, "binding_of_that_frozen_cluster_to_the_slab_eV": 2.06, "distance_to_its_periodic_image_ang": 14.2, "atoms_from_its_middle_ang": ["Mn -0.06 0.43 1.33", "Mn 0.06 -0.43 -1.33"], "nearest_slab_atoms_ang": ["Se 1.93 -1.51 -2.54", "Se -1.82 -1.51 -2.55", "Se 0.06 1.74 -2.55", "Pt -1.79 0.64 -3.92", "Pt 0.06 -2.56 -3.92", "Pt 1.91 0.64 -3.92"]}, "reacted": {"shape": "a line", "distances_between_neighbours_ang": [2.8], "each_atom's_nearest_in_the_slab_ang": ["Se 2.33, Se 2.55, Se 2.55", "Se 2.38, Pt 2.50, Pt 2.50, Pt 2.62"], "heights_over_the_clean_slab's_highest_atom_but_H_ang": [1.45, 0.02], "slab_bonds_parted": {"Pt–Se": 3}, "largest_move_of_a_slab_atom_but_H_ang": 2.38, "bader_charge_e": 2.02, "atoms'_Hirshfeld_moments_muB": [4.4, -3.8], "moment_of_the_cell_muB": 2.0, "highest_filled_and_lowest_empty_level_on_the_mesh_from_the_vacuum_eV": [-5.5, -4.89], "distance_to_its_periodic_image_ang": 12.8, "atoms_from_its_middle_ang": ["Mn 1.04 -0.60 0.72", "Mn -1.04 0.60 -0.72"], "nearest_slab_atoms_ang": ["Se -0.80 0.48 1.64", "Pt -0.92 2.67 -2.13", "Pt -2.77 -0.53 -2.14", "Se 2.82 0.53 -0.73", "Se 0.95 -2.70 -0.73", "Pt 0.91 -0.52 -2.06", "Se -2.74 1.59 -3.42"]}}, "states_in_HSE06+D3(BJ)": {"flat": {"moment_of_the_cell_muB": 1.0, "work_function_eV": 4.25}, "heaped": {"moment_of_the_cell_muB": 0.0, "highest_filled_and_lowest_empty_level_on_the_mesh_from_the_vacuum_eV": [-3.82, -3.56]}, "clean slab": {"band_edges_from_the_vacuum_on_a_3x3_mesh_through_Gamma_eV": [-6.08, -4.12]}, "D3's_part_of_heaped_less_flat_which_can_jump_with_coordination_eV": -0.01}, "lone_adatom": {"binding_against_the_free_atom_eV": {"r²SCAN+rVV10": 1.7, "PBEsol": 2.38, "rev-vdW-DF2": 1.67, "HSE06+D3(BJ)": 1.32}, "in_r²SCAN+rVV10": {"each_atom's_nearest_in_the_slab_ang": ["Se 2.47, Se 2.47, Se 2.47"], "heights_over_the_clean_slab's_highest_atom_but_H_ang": [1.33], "largest_move_of_a_slab_atom_but_H_ang": 0.19, "bader_charge_e": 0.9, "atoms'_Hirshfeld_moments_muB": [4.6], "moment_of_the_cell_muB": 5.0, "highest_filled_and_lowest_empty_level_on_the_mesh_from_the_vacuum_eV": [-4.45, -4.17]}}, "free_atom's_unpaired_electrons": {"r²SCAN+rVV10": 5.0, "PBEsol": 5.0, "rev-vdW-DF2": 5.0, "HSE06+D3(BJ)": 5.0}, "clean_slab_in_r²SCAN+rVV10": {"band_edges_from_the_vacuum_on_a_3x3_mesh_through_Gamma_eV": [-5.95, -4.36]}, "notes_on_the_results": {"doubts": ["With 1 and 2 Mn a reacted structure lies lower in r²SCAN+rVV10, so the intact ones that the energies use are only metastable."]}, "run_times": ["relaxations with a learned potential, and not DFT, 5 runs (49 to 50 atoms): 1 to 15 s each on one shared H100.", "search for a cluster's structures on the learned potential PET-MAD-S v1.6.0, 2 runs (49 to 50 atoms): 77 to 135 s each on 8 vCPUs (AMD EPYC, Intel Xeon).", "search for a cluster's structures on the learned potential PET-OMat-S v1.0.0, 2 runs (49 to 50 atoms): 66 to 194 s each on 8 vCPUs (AMD EPYC, Intel Xeon).", "r²SCAN+rVV10 points of a first look at a cluster, in the DFT code, 7 runs (49 to 50 atoms): 13 to 21 s each on one H100.", "r²SCAN+rVV10 points of a first look at a cluster (first steps chosen on PET-MAD-S v1.6.0, corrected to them), in the DFT code, 9 runs (49 to 50 atoms): 20 to 46 s each on one H100.", "r²SCAN+rVV10 points of a first look at a cluster (first steps chosen on PET-OMat-S v1.0.0, corrected to them), in the DFT code, 7 runs (49 to 50 atoms): 19 to 33 s each on one H100.", "r²SCAN+rVV10 points that relax a cluster, in the DFT code, 5 runs (49 to 50 atoms): 15 to 53 s each on one H100.", "r²SCAN+rVV10 points that relax a cluster (first steps chosen on PET-MAD-S v1.6.0, corrected to them), in the DFT code, 2 runs (49 to 50 atoms): 38 to 48 s each on one H100.", "r²SCAN+rVV10 points that relax a cluster (first steps chosen on PET-OMat-S v1.0.0, corrected to them), in the DFT code, 4 runs (49 to 50 atoms): 14 to 63 s each on one H100.", "r²SCAN+rVV10 points that relax a cluster, with the search for lower states, in the DFT code, 2 runs (49 to 50 atoms): 35 to 44 s each on one H100.", "r²SCAN+rVV10 points that relax a cluster, with the search for lower states (first steps chosen on PET-OMat-S v1.0.0, corrected to them), in the DFT code, 3 runs (49 to 50 atoms): 35 to 53 s each on one H100.", "PBEsol points that relax a cluster, with the search for lower states, in the DFT code, 3 runs (50 atoms): 15 to 68 s each on one H100.", "rev-vdW-DF2 points that relax a cluster, with the search for lower states, in the DFT code, 4 runs (50 atoms): 27 to 79 s each on one H100.", "HSE06+D3(BJ) single point of a cluster on its slab, with the search for lower states, in the DFT code, 3 runs (49 to 50 atoms): 48 to 122 s each on one H100.", "r²SCAN+rVV10 single points of a cluster lifted off its slab, with the search for lower states, in the DFT code, 2 runs (2 atoms): 14 to 15 s each on one H100.", "PBEsol points that relax a cluster, with the search for lower states (first steps chosen on PET-OMat-S v1.0.0, corrected to them), in the DFT code, 2 runs (49 to 50 atoms): 23 to 67 s each on one H100.", "rev-vdW-DF2 points that relax a cluster, with the search for lower states (first steps chosen on PET-OMat-S v1.0.0, corrected to them), in the DFT code, 2 runs (49 to 50 atoms): 27 to 75 s each on one H100.", "r²SCAN+rVV10 scan of a sheet's lattice constant in the DFT code (3 atoms): 21 s on 8 vCPUs (AMD EPYC).", "r²SCAN+rVV10 relaxation of a clean slab (48 atoms): 205 s on 16 vCPUs (AMD EPYC).", "test of whether clusters break a slab's bonds, on the learned potential PET-MAD-S v1.6.0 (52 atoms): 76 s on 4 vCPUs (AMD EPYC).", "test of whether clusters break a slab's bonds, on the learned potential PET-OMat-S v1.0.0 (52 atoms): 90 s on 4 vCPUs (Intel Xeon).", "drawing of a cluster's random starts, 14 runs (49 to 54 atoms): 2 to 4 s each on 4 vCPUs (AMD EPYC, Intel Xeon).", "r²SCAN+rVV10 points that relax a cluster, with the search for lower states (first steps chosen on PET-MAD-S v1.6.0, corrected to them), in the DFT code (49 atoms): 45 s on one H100.", "PBEsol scan of a sheet's lattice constant in the DFT code (3 atoms): 13 s on 8 vCPUs (AMD EPYC).", "PBEsol relaxation of a clean slab, 2 runs (48 atoms): 14 to 170 s each on 16 vCPUs (AMD EPYC, Intel Xeon).", "rev-vdW-DF2 scan of a sheet's lattice constant in the DFT code (3 atoms): 20 s on 8 vCPUs (AMD EPYC).", "rev-vdW-DF2 relaxation of a clean slab, 2 runs (48 atoms): 17 to 191 s each on 16 vCPUs (AMD EPYC, Intel Xeon).", "r²SCAN+rVV10 single point of a clean slab, with the search for lower states, in the DFT code (48 atoms): 186 s on 16 vCPUs (AMD EPYC).", "r²SCAN+rVV10 states of a free atom in the DFT code (1 atoms): 38 s on 8 vCPUs (AMD EPYC).", "r²SCAN+rVV10 single point of a clean slab, for its band edges, in the DFT code (48 atoms): 9 s on one H200.", "PBEsol single point of a clean slab, with the search for lower states, in the DFT code (48 atoms): 60 s on 16 vCPUs (AMD EPYC).", "PBEsol states of a free atom in the DFT code (1 atoms): 10 s on 8 vCPUs (AMD EPYC).", "rev-vdW-DF2 single point of a clean slab, with the search for lower states, in the DFT code (48 atoms): 66 s on 16 vCPUs (AMD EPYC).", "rev-vdW-DF2 states of a free atom in the DFT code (1 atoms): 22 s on 8 vCPUs (AMD EPYC).", "HSE06+D3(BJ) single point of a clean slab, with the search for lower states, in the DFT code (48 atoms): 43 s on one H200.", "HSE06+D3(BJ) states of a free atom in the DFT code (1 atoms): 39 s on 8 vCPUs (Intel Xeon).", "HSE06+D3(BJ) single point of a clean slab, for its band edges, in the DFT code (48 atoms): 16 s on one H200."]}